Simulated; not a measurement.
{"formula": "Nb4AuGeC2", "space_group": "P-6m2", "property": "electric field gradients and quadrupole couplings", "method": {"name": "r²SCAN", "program": "dft", "known_error": "These runs use's own PAW data, which differ from the ground state's."}, "notes": ["The gradients are for atoms at rest. Vzz is the tensor's principal value of largest size. A coupling is the size of eQVzz/h, for the isotope's tabulated quadrupole moment Q (Stone, IAEA, INDC(NDS)-0833, 2021). A site's number counts its element's sites in the structure's order.", "Spin–orbit coupling is left out, which can move the gradients at and beside Au. In our tests it moved some heavy elements' by next to nothing, and Bi's in Bi₂Se₃ by over half.", "At Nb1, Nb2, Ge and C, a coarser mesh of k-points may change the gradient by up to a quarter, or by 0.04 × 10²¹ V/m² where it is small."], "structure": {"cell": {"a": 3.222, "c": 13.09}, "sites": [["Nb", "2g", 0, 0, 0.3473], ["Nb", "2h", "1/3", "2/3", 0.1698], ["Au", "1a", 0, 0, 0], ["Ge", "1d", "1/3", "2/3", 0.5], ["C", "2i", "2/3", "1/3", 0.2563]], "relaxed_in": "r²SCAN", "starting_structure": "a calculated one from the Open Quantum Materials Database"}, "values": {"sites": {"Nb1": {"Vzz_1e21_V_per_m2": 0.61, "asymmetry": 0.0, "isotope": "93Nb", "quadrupole_coupling_size_MHz": 4.72, "highest_NQR_line_MHz": 0.786}, "Nb2": {"Vzz_1e21_V_per_m2": 3.0, "asymmetry": 0.0, "isotope": "93Nb", "quadrupole_coupling_size_MHz": 23.2, "highest_NQR_line_MHz": 3.87}, "Au": {"Vzz_1e21_V_per_m2": -35.2, "asymmetry": 0.0, "Vzz_axis": "along c", "isotope": "197Au", "quadrupole_coupling_size_MHz": 465, "highest_NQR_line_MHz": 233}, "Ge": {"Vzz_1e21_V_per_m2": -15.7, "asymmetry": 0.0, "isotope": "73Ge", "quadrupole_coupling_size_MHz": 74.6, "highest_NQR_line_MHz": 12.4}, "C": {"Vzz_1e21_V_per_m2": -0.07, "asymmetry": 0.0}}}, "ground_state": {"method": "r²SCAN", "program": "dft", "energy_above_hull_meV_per_atom": 55, "magnetic_order": "none"}, "notes_on_the_results": {"notes": ["By Löwdin's projections in the DFT code, Au's d orbitals hold 9.56 electrons, and dxy + dx²−y² − (dxz + dyz)/2 − dz² is +0.08, with z along the axis of Vzz. These counts move charge from anions to cations, so they compare only between sites with like neighbours, and to about 0.03 electron. A positive imbalance makes Vzz more positive, but uneven p orbitals, which aren't counted, often outweigh it.", "The gradient at Au is less sure than the known error says. Those of linear gold(I) were 11 to 38% too small, and those of square-planar gold(III) up to 1.9 mm/s off, most of all where the measured one is near zero."]}, "run_times": {"this_property": ["r²SCAN single point with electric field gradients (8 atoms, 4,375 k-points): 76 s on 4 vCPUs (Intel Xeon).", "r²SCAN single point with electric field gradients on a coarser k-mesh as a check (8 atoms, 2,000 k-points): 67 s on 4 vCPUs (Intel Xeon).", "r²SCAN single point (8 atoms, 900 k-points): 23 s on 4 vCPUs (AMD EPYC).", "Together these used 11 vCPU-minutes."]}}